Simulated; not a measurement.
{"formula": "YbS2", "space_group": "P-1", "property": "band gap", "method": {"name": "HSE06, without phonons or spin–orbit coupling", "program": "dft", "known_error": "In our tests HSE06 left no gap in two magnets that are measured to have one of about 1 eV or more."}, "notes": ["The calculation keeps the crystal's symmetry, so it could miss a gap that needs orbitals or charges to order, or atoms to pair.", "The remaining notes are on the crystal's structure and ground state.", "r²SCAN binds trivalent Yb too weakly, by about 0.6 eV for each Yb atom beyond its usual error, and divalent YbCl₂ by 0.4, in our tests against measurement. It also puts Yb's filled 4f levels too high, which narrows the gap of a compound of divalent Yb or closes it.", "r²SCAN can give a metal moments that are too large, or that the real one lacks, and can choose the wrong order."], "caution": "The crystal's structure or ground state is in some doubt; see the notes after the results.", "values": {"band_gap_eV": 0.0, "sizes_of_the_largest_moments_within_atomic_spheres_μB": {"Yb": 0.53}}, "structure": {"cell": {"a": 7.78, "b": 8.106, "c": 9.097, "alpha": 70.22, "beta": 85.54, "gamma": 70.67}, "sites": [["Yb", "2i", 0.0579, 0.4777, 0.2841], ["Yb", "2i", 0.0689, 0.9612, 0.7816], ["Yb", "2i", 0.4367, 0.777, 0.4744], ["Yb", "2i", 0.4408, 0.2869, 0.9663], ["S", "2i", 0.1081, 0.5633, 0.9551], ["S", "2i", 0.1247, 0.0893, 0.4384], ["S", "2i", 0.2439, 0.0136, 0.0098], ["S", "2i", 0.2451, 0.5133, 0.5105], ["S", "2i", 0.2511, 0.7404, 0.2432], ["S", "2i", 0.2608, 0.2302, 0.7431], ["S", "2i", 0.3627, 0.1684, 0.3161], ["S", "2i", 0.3885, 0.6735, 0.7995]], "relaxed_in": "r²SCAN", "starting_structure": "a calculated one from the Materials Project"}, "ground_state": {"method": "r²SCAN", "program": "dft", "energy_above_hull_meV_per_atom": 92, "band_gap_eV": 0.0, "band_gap_with_spin_orbit_eV": 0.0, "magnetic_order": "ferromagnetic"}, "notes_on_the_results": {"notes": ["Neither spin has a gap at the Fermi level in HSE06.", "The remaining notes are on the crystal's structure and ground state.", "The crystal's relaxation began in space group C2/c with 6 atoms in the primitive cell, and didn't keep that symmetry.", "Another structure of this formula, one built by analogy with a form of LaS₂, in space group Pnma, lies 39 meV per atom below the crystal.", "With an open 4f shell on Yb, the crystal may really have a gap: in our tests r²SCAN left none in NaYbS₂, to which HSE06 gave 2.2 eV."]}, "run_times": {"this_property": ["HSE06 single point with band energies (24 atoms, 36 k-points, bands at 15 k-points, spin-polarised): 4.8 h on 32 vCPUs (AMD EPYC)."]}}